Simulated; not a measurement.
{"formula": "TiC", "space_group": "Fm-3m", "property": "core-level shift in X-ray photoemission", "of": {"line": "C 1s", "reference": "graphite, in space group 194"}, "method": {"name": "r²SCAN without spin–orbit coupling, with a core electron lifted to the Fermi level on one atom in a supercell of 54 atoms, and the valence electrons relaxed (ΔSCF). Our own script subtracts the reference crystal's result", "program": "VASP 6.6.1", "known_error": "In our tests on 43 lines of metals it missed the measured shifts by 0.3 eV on average, and Pd's and Pt's in intermetallics were about 0.6 too high."}, "notes": ["A positive shift is a higher binding energy than the reference's. The initial-state part is from the level's depth in the ground state, and the screening part is positive where the hole is screened less well than in the reference. Satellites, vibrations and surfaces are left out.", "The level's depth is from the crystal's own cell, and the screening part from two runs of the supercell with the same settings, with the hole and without. There the hole's atom is a species of its own, and the others may have softer PAW files.", "The reference was calculated at its measured structure."], "values": {"binding_energy_from_the_fermi_level_eV": 281.37, "binding_energy_shift_eV": -3.03, "initial_state_part_eV": -1.64, "screening_part_eV": -1.39, "counted_from": "the Fermi level", "reference_counted_from": "the Fermi level"}, "structure": {"cell": {"a": 4.328}, "sites": [["Ti", "4a", 0, 0, 0], ["C", "4b", 0.5, 0.5, 0.5]], "relaxed_in": "r²SCAN", "starting_structure": "a measured one from the Crystallography Open Database"}, "measured": ["The measured binding energy of the core level of its C atoms is 281.5 eV, for the 1s line, counted from the Fermi level, by x-ray photoemission, on a single crystal (Kataev et al., Carbon, 2018)."], "ground_state": {"method": "r²SCAN", "program": "our DFT code", "energy_above_hull_meV_per_atom": 0, "magnetic_order": "none"}, "run_times": {"this_property": ["VASP, r²SCAN ground state with its core levels, 2 runs: 23 s (4 atoms, 7,290 k-points) and 25 s (2 atoms, 22×22×22 k-mesh) on 16 vCPUs.", "VASP, r²SCAN ΔSCF core-level binding energy from a ground state and a core-hole run, 2 runs: 6.3 min (96 atoms, 48 k-points) and 10 min (54 atoms, 4×4×4 k-mesh) on 16 vCPUs (AMD EPYC).", "Together these used 4.6 vCPU-hours.", "Its runs, timed or not, include those on its reference."]}}